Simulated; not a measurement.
{"formula": "CdZn3S4", "space_group": "P-43m", "property": "effective masses", "method": {"name": "r²SCAN without spin–orbit coupling or phonons, as the bare bands' conductivity masses, averaged over each edge's carriers at 300 K", "program": "The DFT code and BoltzTraP2 26.3.1", "known_error": "In our tests against HSE06 with spin–orbit coupling, r²SCAN's mean masses were 8% off for the electrons of 12 semiconductors and 13% off for the holes of nine, which were mostly too light."}, "notes": ["The distance to the next band is the least at one k-point, among the states within 0.1 eV of the edge.", "Spin–orbit coupling splits a degenerate valence top, and in our tests on nine cubic crystals made the holes' density-of-states mass 1.8 times lighter.", "The remaining notes are on the crystal's structure and ground state.", "The gap in r²SCAN is typically 20 to 30% too narrow, by our tests."], "structure": {"cell": {"a": 5.511}, "sites": [["Cd", "1a", 0, 0, 0], ["Zn", "3c", 0, 0.5, 0.5], ["S", "4e", 0.2625, 0.2625, 0.2625]], "relaxed_in": "r²SCAN", "starting_structure": "a calculated one from the Materials Project"}, "values": {"electron_mass_mₑ": 0.2, "electron_density_of_states_mass_mₑ": 0.19, "effective_density_of_conduction_states_at_300_K_per_cm3": 2.1e+18, "conduction_bottom_at": "Γ", "distance_to_the_next_conduction_band_eV": 1.42, "hole_mass_mₑ": 0.87, "hole_density_of_states_mass_mₑ": 2.5, "effective_density_of_valence_states_at_300_K_per_cm3": 1e+20, "valence_top_at": "Γ", "distance_to_the_next_valence_band_eV": 0.0}, "ground_state": {"method": "r²SCAN", "program": "dft", "energy_above_hull_meV_per_atom": 18, "magnetic_order": "none"}, "notes_on_the_results": {"notes": ["Three bands meet at the valence top."]}, "run_times": {"this_property": ["r²SCAN single point with band energies, 3 runs (8 atoms, 54 k-points): from 6 s (bands at 28 k-points) to 18 s (bands at 125 k-points) on 4 vCPUs (AMD EPYC), summing to 38 s.", "r²SCAN single point with band energies, 3 runs (8 atoms, 54 k-points): from 10 s (bands at 183 k-points) to 15 s (bands at 320 k-points) on 16 vCPUs (AMD EPYC), summing to 35 s.", "BoltzTraP2, band interpolation and Boltzmann transport (8 atoms, 4 bands, 410 irreducible k-points): 17 s on 4 vCPUs (Intel Xeon).", "Together these used 13 vCPU-minutes."]}}